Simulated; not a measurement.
{"formula": "Hf2MoC3", "space_group": "P-3m1", "property": "electric field gradients and quadrupole couplings", "method": {"name": "r²SCAN", "program": "dft", "known_error": "In our tests on 74 crystals, 83 quadrupole couplings of various elements lay typically 10% from the measured ones, and within 25% four times in five, though small ones can be far off."}, "notes": ["The gradients are for atoms at rest. Vzz is the tensor's principal value of largest size. A coupling is the size of eQVzz/h, for the isotope's tabulated quadrupole moment Q (Stone, IAEA, INDC(NDS)-0833, 2021). A site's number counts its element's sites in the structure's order.", "Spin–orbit coupling is left out, which can move the gradients at and beside Hf. In our tests it moved some heavy elements' by next to nothing, and Bi's in Bi₂Se₃ by over half."], "caution": "Some of these results are doubtful; see the notes after them.", "structure": {"cell": {"a": 3.212, "c": 7.838}, "sites": [["Hf", "2d", "1/3", "2/3", 0.3266], ["Mo", "1a", 0, 0, 0], ["C", "1b", 0, 0, 0.5], ["C", "2d", "1/3", "2/3", 0.8436]], "relaxed_in": "r²SCAN", "starting_structure": "a calculated one from the Open Quantum Materials Database"}, "values": {"sites": {"Hf": {"Vzz_1e21_V_per_m2": 3.98, "asymmetry": 0.0, "Vzz_axis": "along c", "isotope": "177Hf", "quadrupole_coupling_size_MHz": 324, "highest_NQR_line_MHz": 69.5}, "Mo": {"Vzz_1e21_V_per_m2": -7.24, "asymmetry": 0.0, "isotope": "95Mo", "quadrupole_coupling_size_MHz": 3.85, "highest_NQR_line_MHz": 1.16}, "C1": {"Vzz_1e21_V_per_m2": 0.11, "asymmetry": 0.0}, "C2": {"Vzz_1e21_V_per_m2": -0.49, "asymmetry": 0.0}}}, "ground_state": {"method": "r²SCAN", "program": "dft", "energy_above_hull_meV_per_atom": 79, "magnetic_order": "none"}, "notes_on_the_results": {"notes": ["At Mo, C1 and C2, a coarser mesh of k-points may change the gradient by up to a quarter, or by 0.04 × 10²¹ V/m² where it is small.", "The remaining notes are on the crystal's structure and ground state.", "The crystal lies 79 meV per atom above another structure of this formula, one from our own calculations in space group P6_3/mmc."]}, "run_times": {"this_property": ["r²SCAN single point with electric field gradients (6 atoms, 6,561 k-points): 13 s on 16 vCPUs (AMD EPYC).", "r²SCAN single point with electric field gradients (6 atoms, 3,087 k-points): 22 s on 4 vCPUs (AMD EPYC).", "Together these used 4.9 vCPU-minutes."]}}